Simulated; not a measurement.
{"defect": "Al in place of Zn", "place": "1.5 Å into the amorphous InGaZn₄O₇ from interface 2, amorphous InGaZn₄O₇ over amorphous Al₂O₃", "stack": "amorphous Al₂O₃ on amorphous InGaZn₄O₇", "series": ["Al on the Zn site of amorphous InGaZn₄O₇ in a stack of amorphous Al₂O₃ on amorphous InGaZn₄O₇, by its depth at interface 2, amorphous InGaZn₄O₇ over amorphous Al₂O₃"], "model": "The clean cell has 273 atoms and is 11.0 × 11.0 Å in the plane. It repeats 14 Å of amorphous InGaZn₄O₇ and 11 Å of amorphous Al₂O₃, with no vacuum. The periodic stack has 14 Å of amorphous InGaZn₄O₇ and 11 Å of amorphous Al₂O₃, with two abrupt interfaces and no hydrogen. Both glasses were melted and quenched together, with walls to keep their cations from mixing, on the learned potential NEP89, and then annealed on the learned potential PET-MAD, while a restraint kept the layers from polarising along the normal. This one was chosen from 10 that r²SCAN relaxed, by their energies, gaps, built-in fields and odd coordinations. r²SCAN aged it by keeping whichever of 490 local disturbances lowered it, and relaxed its atoms and its period at a fixed area. The disorder of so small a cell leaves a built-in field of about 0.6 V/nm in the amorphous Al₂O₃, in r²SCAN. It is one model of many possible local structures.", "method": "Plane-wave PAW DFT in our DFT code, with waves that fade out about a cutoff of 510 eV and end at 561, the one k-point (¼, ¼, ¼) and 0.01 eV of Gaussian smearing. The meta-GGA r²SCAN and the screened hybrid HSE06 each relaxed all the atoms, at a fixed lattice. The learned potential PET-MAD, which knows no charge, relaxed 52 starts near this site and proposed 15 forms. Rough neutral single points, and then the relaxed states' orbitals, suggested which charges could be stable with the Fermi level between about -0.2 and 4.1 eV on HSE06's scale below. No charge past ±4 was tried, nor past ±2 in a cell that differs from the clean one only by an O atom or an added H. r²SCAN relaxed the likeliest forms, and some that were built by rule, with the charge +1 or 0. In each charge that it held, it also relaxed any new form among the lowest two that another learned potential found from those forms and 32 or more distortions. That search had two rounds, whose starts and forms are counted together, repeats included. The second had more and other distortions, and handed up to twice as many forms to r²SCAN. HSE06 relaxed the lowest of them and further starts, with the charge +1 or 0. Each charge's lowest state was then solved again, in every functional, with a free spin and a search for lower electronic states. A charge counts only if it stays at the defect. Its periodic images are removed by this study's own solution of Komsa and Pasquarello's model, with a Gaussian charge and a fitted dipole between layers of calculated permittivity, lined up at the far atoms. As a check, HSE06 relaxed each state again in a cell of twice the area, without that search. A layer's band edges are calculated apart, in the same functional on a k-mesh, and lined up by the potential at its inner atoms. They are the bulk material's, and lack a thin layer's confinement, though a monolayer's are those of the lone sheet. A crystal's have r²SCAN's shift from spin–orbit coupling, which nothing else has, and a glass's lie in the tails of its bands. No energy has vibrations or temperature.", "known_errors": "Against 10 measured levels of dangling bonds at Si and SiC under SiO₂, HSE06 was 0.58 eV off on average (28% of the gap). That failed our check, as it did no better between like cases than predicting no change. On Si its +1/0 levels were on average 0.31 eV too low (28%), and its 0/−1 levels 0.13 eV too high (12%). On SiC those of a C adatom over a second-layer C, which may not be the measured centre, were 2.01 eV too high (62%). Against 46 measured levels of main-group defects in bulk crystals, placed in the middle of such stacks' channels, HSE06 gave a value for 43, and was 0.13 eV off on average (7% of the gap). That missed our marks, but beat predicting no change between like cases. Against 24 measured levels of transition metals placed likewise, HSE06 was 0.18 eV off on average (13% of the gap). That passed our check. Against 9 measured levels in insulators, which are less surely assigned, HSE06 gave a value for 7, and was 0.54 eV off on average (8% of the insulator's calculated gap), mostly too low. That missed our marks, but beat predicting no change between like cases. Against 36 measured valence offsets at insulators, HSE06 was 0.73 eV off on average (36% of their size), mostly too low. That missed our marks, but beat predicting no change between like cases. HSE06's isotropic hyperfine couplings were a median of 22% from 9 measured ones. That missed our marks, but beat predicting no change between like cases. A 4×4 k-mesh moved r²SCAN's formation energies of seven defects by up to 0.03 eV (about 1%) in a stack on Si that is 12 Å wide, and a Si vacancy's by 0.18 eV (about 5%) in one of 11 Å. The search for forms had one round unless the method says two, and it can miss a lower one, above all in a glass. After one round, a harder search put some charge over 0.1 eV lower in r²SCAN in 18 of 70 random defects, by 0.55 eV on average (19% of those formation energies) and up to 1.3. After two, a third round did so in 8 of 50 others, by 0.47 eV on average (23% of those formation energies) and up to 1.0. A state with fewer than two unpaired electrons had our DFT code's light search for lower electronic states, and its standard one lowered none of 180 such states. In 139 defects, VASP's r²SCAN levels on the same structures differed by 0.02 eV on average (0.8% of the first layer's HSE06 gap).", "notes": ["None of the other charges that were tried gave HSE06 a deep level in that range. This cell can't show a shallow level."], "conventions": "Edges, levels and orbitals count from each functional's own valence edge of amorphous InGaZn₄O₇, where that layer comes nearest to the defect. A formation energy has the Fermi level there, and exchanges atoms with fcc Al and hcp Zn. A solid element has its r²SCAN structure, a dense k-mesh, and no spin unless it's Cr, Mn, Fe, Co or Ni. A hybrid's energy for a metal is a doubtful zero, as the program often warned there of an unstable state, and its search lowered Co and Ni by 0.1 to 0.3 eV an atom. Atoms keep their numbers in the clean stack. The near atoms' places count from the defect's centre, with z across the layers. Each is at its periodic image nearest that, so a bond may cross the cell's edge. An IAO charge is an atom's charge in our DFT code's intrinsic atomic orbitals.", "the_site_in_the_clean_stack_in_HSE06": {"atoms": [{"atom": "Zn44", "bonds_angstrom": ["O 1.955", "O 1.993", "O 2.003", "O 2.099"], "bond_angles_degrees": [80.5, 85.2, 107.5, 120.0, 121.7, 129.1], "iao_charge": 1.52}]}, "band_edges_eV": {"HSE06": {"amorphous InGaZn₄O₇": {"valence": 0.0, "conduction": 2.47}, "amorphous Al₂O₃": {"valence": -0.14, "conduction": 5.29}}, "HISS": {"amorphous InGaZn₄O₇": {"valence": 0.0, "conduction": 3.4}, "amorphous Al₂O₃": {"valence": -0.24, "conduction": 6.27}}, "TASK": {"amorphous InGaZn₄O₇": {"valence": 0.0, "conduction": 2.25}, "amorphous Al₂O₃": {"valence": -0.33, "conduction": 5.79}}, "r²SCAN": {"amorphous InGaZn₄O₇": {"valence": 0.0, "conduction": 1.32}, "amorphous Al₂O₃": {"valence": -0.18, "conduction": 4.2}}}, "lowest held charges as the Fermi level rises through the gap of amorphous InGaZn₄O₇": {"HSE06": ["+1"], "HISS": ["+1"], "TASK": ["+1"], "r²SCAN": ["+1"]}, "charge_states": [{"charge": "+1", "formation_energy_eV": {"HSE06": -5.27, "HISS": -6.0, "r²SCAN": -4.43}, "in_HSE06": {"net_spin_moment_mu_B": 0, "atoms": [{"atom": "Al274", "bonds_angstrom": {"O120": 1.757, "O82": 1.79, "O124": 1.808, "O69": 1.826}, "bond_angles_degrees": [87.6, 91.6, 108.7, 118.9, 120.8, 125.6], "iao_charge": 1.29}, {"atom": "In20", "bonds_angstrom": {"O139": 2.134, "O109": 2.141, "O135": 2.149, "O240": 2.224, "O226": 2.228}, "iao_charge": 1.26, "iao_charge_in_the_clean_stack": 1.25}, {"atom": "O120", "bonds_angstrom": {"Al274": 1.757, "In21": 2.127, "In19": 2.24}, "bond_angles_degrees": [99.8, 120.0, 127.0], "iao_charge": -0.87, "iao_charge_in_the_clean_stack": -0.94}, {"atom": "Zn60", "bonds_angstrom": {"O93": 1.935, "O110": 1.953, "O79": 1.974, "O253": 2.193}, "bond_angles_degrees": [81.7, 82.6, 109.9, 112.9, 123.1, 126.7], "iao_charge": 1.47, "iao_charge_in_the_clean_stack": 1.47}, {"atom": "O80", "bonds_angstrom": {"Ga7": 1.864, "Zn66": 1.944, "Zn37": 1.951}, "bond_angles_degrees": [110.8, 114.1, 134.6], "iao_charge": -1.15, "iao_charge_in_the_clean_stack": -1.16}], "new_bonds_angstrom": {"O69–Al274": 1.83, "O82–Al274": 1.79, "O120–Al274": 1.76, "O124–Al274": 1.81}, "broken_bonds_angstrom": {"In20–O120": 2.82, "Zn60–O80": 2.67}, "largest_move_of_a_host_atom_angstrom": {"within 5 Å": 0.46, "beyond": 0.24}, "included_correction_for_periodic_images_eV": 0.05, "near_atoms_angstrom": {"Al274": [0.0, 0.0, 0.0], "O120": [-0.55, 1.54, 0.65], "O82": [-0.46, -0.52, -1.65], "O124": [1.7, -0.53, 0.32], "O69": [-1.51, -0.84, 0.6], "Ga1": [-1.9, -1.61, -1.04], "In19": [-2.74, 1.13, 0.8], "Zn25": [2.79, 0.75, 1.66], "O109": [0.53, 2.71, -1.89], "Zn29": [2.96, -0.75, -1.38], "Zn66": [2.23, -2.2, 1.32], "O67": [2.34, 2.44, 0.64], "In21": [0.42, 2.72, 2.12], "Al156": [-0.59, -0.37, -3.41], "Al189": [2.14, 2.56, -1.14], "Zn32": [-2.2, -1.44, 2.4], "O205": [2.86, 1.12, -1.87], "In20": [-1.05, 3.81, -0.95], "O110": [1.74, -1.91, 3.26], "O139": [-0.25, 4.31, 0.97], "O80": [4.17, -2.31, 1.42], "O135": [-2.01, 3.85, -2.87], "O240": [0.05, -5.29, -1.32], "Ga7": [-5.45, -1.07, 1.54], "O226": [-2.6, 5.2, -0.16], "Zn60": [3.38, -2.73, 3.93], "Zn37": [4.88, -4.1, 1.12], "O79": [3.42, -4.65, 3.47], "O93": [4.88, -1.82, 4.75], "O253": [3.17, -3.52, 5.97]}}, "change of HSE06's formation energy in a cell of twice the area, eV": 0.0, "higher_forms_without_the_electronic_search": {"r²SCAN": [{"eV_higher": 0.25, "net_spin_moment_mu_B": 0, "new_bonds_angstrom": {"Zn25–O110": 2.04, "O69–Al274": 1.83, "O82–Al274": 1.79, "O120–Al274": 1.77, "O124–Al274": 1.79}, "broken_bonds_angstrom": {"Ga6–O110": 2.85, "In16–O271": 2.77, "In20–O120": 2.76, "Zn25–O67": 2.79, "Zn25–O124": 2.37}}, {"eV_higher": 0.83, "net_spin_moment_mu_B": 0, "new_bonds_angstrom": {"Ga1–O212": 2.07, "Zn29–O82": 2.2, "O69–Al274": 1.83, "O82–Al274": 1.74, "O120–Al274": 1.79, "O124–Al274": 1.8}, "broken_bonds_angstrom": {"Ga1–O82": 3.48, "In16–O271": 2.8, "In19–O212": 2.65, "In20–O120": 2.94, "Zn29–O124": 2.33}}, {"eV_higher": 0.96, "net_spin_moment_mu_B": 0, "new_bonds_angstrom": {"O69–Al274": 2.03, "O82–Al274": 1.78, "O109–Al274": 2.05, "O113–Al274": 1.83, "O120–Al274": 1.8}, "broken_bonds_angstrom": {"In16–O271": 2.8, "Zn58–O113": 3.08}}]}}], "to_add_to_HSE06's_formation_energies_eV": {"with Al from amorphous Al₂O₃ that is in equilibrium with the element O": 7.49}, "charges_tried_and_not_held": {"HSE06": {"0": "an electron lay in the stack's own empty states, wholly or in part"}, "r²SCAN": {"0": "an electron lay in the stack's own empty states, wholly or in part"}}, "agreement_of_the_functionals": {"formation_energies_of_one_sign": "1 of 1"}, "run_times": ["r²SCAN relaxation in our DFT code, 14 runs (273 atoms): 41 to 317 s each on 16 vCPUs (AMD EPYC, AMD EPYC 9755, Intel Xeon).", "search of the defect's forms with the learned potential PET-MAD, 2 runs (273 atoms): 203 to 420 s each on 16 vCPUs (AMD EPYC).", "r²SCAN single point with a search for lower states in our DFT code, 2 runs (273 atoms): 156 to 787 s each on 16 vCPUs (AMD EPYC, Intel Xeon).", "r²SCAN rough single points on the proposed forms in our DFT code, 4 runs (273 atoms): 94 to 168 s each on 16 vCPUs (AMD EPYC, Intel Xeon).", "relaxations with a learned potential, and not DFT, 2 runs (273 atoms): 8 to 14 s each on one shared H100.", "HSE06 relaxation in our DFT code, 2 runs (273 atoms): 400 to 605 s each on 16 vCPUs (AMD EPYC, Intel Xeon).", "HSE06 single point with a search for lower states in our DFT code, 2 runs (273 atoms): 607 to 1,077 s each on 32 vCPUs (AMD EPYC, Intel Xeon).", "HSE06 relaxation in our DFT code (273 atoms): 1,366 s on 32 vCPUs (Intel Xeon).", "HISS single point with a search for lower states in our DFT code, 2 runs (273 atoms): 625 to 1,994 s each on 32 vCPUs (AMD EPYC, Intel Xeon).", "TASK single point with a search for lower states in our DFT code, 2 runs (273 atoms): 135 to 347 s each on 16 vCPUs (AMD EPYC, Intel Xeon).", "HSE06 relaxation in our DFT code (546 atoms): 30 s on one H200.", "HSE06 relaxation in our DFT code (546 atoms): 52 s on one H100."]}